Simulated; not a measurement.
{"formula": "SrGe2", "space_group": "Pnma", "property": "surface energy and band edges", "of": {"face": "(1 0 0)", "termination": "Sr, with Ge at 0.44 Å beneath it as cut"}, "method": {"name": "r²SCAN on a slab, with HSE06 for the band edges that are marked so", "program": "dft", "known_error": "In our tests on ten faces, ionisation energies were on average 0.4 eV off in HSE06 and 0.8 in r²SCAN, and up to 1.1 and 1.7 too low (MgO), and seven faces' affinities 0.3 and 0.4 eV off on average, and up to 0.9 and 1.2; the surface energy is untested."}, "notes": ["The cut breaks 21.6 Sr–Ge (3.24 to 3.63 Å) bonds per nm², for the two new faces together.", "The slab is bare and stoichiometric. A learned potential (PET-OMat) chose its cut and starting positions, from which r²SCAN relaxed it, with its middle held. A reconstruction may have been missed.", "The remaining notes are on the crystal's structure and ground state.", "A real form can lie above another if it is made at high pressure or temperature. DFT can also misrank two forms, as r²SCAN puts rutile above anatase, and hcp Co above bcc."], "structure": {"cell": {"a": 8.783, "b": 6.586, "c": 11.247}, "sites": [["Sr", "4c", 0.0139, 0.25, 0.1964], ["Sr", "4c", 0.3489, 0.25, 0.9063], ["Ge", "4c", 0.199, 0.25, 0.4538], ["Ge", "4c", 0.436, 0.25, 0.5892], ["Ge", "8d", 0.1966, 0.0573, 0.6485]], "relaxed_in": "r²SCAN", "starting_structure": "a calculated one from the Materials Project", "slab": {"atoms": 72, "thickness_A": 26.3, "surface_cell": {"a": 6.59, "b": 11.25, "gamma": 90.0}}}, "values": {"surface_energy_J_per_m2": 0.54, "ionisation_energy_eV": 3.45, "electron_affinity_eV": 2.82, "ionisation_energy_hse06_eV": 3.54, "electron_affinity_hse06_eV": 2.74, "gap_at_face_eV": 0.63, "tensile_surface_stress_averaged_over_directions_N_per_m": 0.7, "outer_atoms_move_out_from_slab_middle_A": {"Sr": -0.35}}, "ground_state": {"method": "r²SCAN", "program": "dft", "energy_above_hull_meV_per_atom": 16, "magnetic_order": "none"}, "notes_on_the_results": {"notes": ["Another cut of this face gives 0.57 J/m².", "The remaining notes are on the crystal's structure and ground state.", "The crystal lies 16 meV per atom above another structure of this formula, a measured one (COD 7221212) in space group P-3m1.", "At its size, the gap in r²SCAN is typically 20 to 40% too narrow, by our tests, and can be under half the real one."]}, "run_times": {"this_property": ["The learned potential PET-OMat, first guess at the structure, which DFT may not use (24 atoms): 9 s on 4 vCPUs (Intel Xeon).", "The learned potential PET-OMat, screening and relaxations of candidate slabs, 4 runs (at most 128 atoms): from 54 s (1 face) to 4.7 min (13 faces) on 16 vCPUs, summing to 8.2 min.", "r²SCAN relaxation in a fixed cell (24 atoms, 12 k-points, cell with vacuum, 5 steps): 83 s on 4 vCPUs (Intel Xeon 6975P-C).", "r²SCAN relaxation in a fixed cell, 9 runs (cell with vacuum): from 45 s (48 atoms, 8 k-points, 5 steps) to 2.4 min (72 atoms, 8 k-points, 5 steps) on 16 vCPUs (Intel Xeon), summing to 12 min.", "r²SCAN single point, 5 runs (24 atoms): from 37 s (6 k-points, cell with vacuum) to 91 s (60 k-points) on 4 vCPUs (Intel Xeon), summing to 5.0 min.", "r²SCAN single point, 13 runs (cell with vacuum): from 21 s (48 atoms, 6 k-points) to 1.8 min (72 atoms, 10 k-points) on 16 vCPUs, summing to 12 min.", "r²SCAN single point with band energies, 5 runs (cell with vacuum): from 2.1 min (48 atoms, 20 k-points, bands at 16 k-points) to 4.1 min (72 atoms, 10 k-points, bands at 14 k-points) on 16 vCPUs (Intel Xeon), summing to 15 min.", "r²SCAN single point with band energies, 2 runs (24 atoms, bands at 1 k-point): 33 s (24 k-points) and 40 s (32 k-points) on 4 vCPUs (Intel Xeon).", "HSE06 single point with band energies (24 atoms, 24 k-points, bands at 2 k-points): 53 s on 32 vCPUs (Intel Xeon).", "HSE06 single point, 5 runs (6 k-points, cell with vacuum): from 68 s (24 atoms) to 8.9 min (48 atoms) on 16 vCPUs (Intel Xeon), summing to 24 min.", "Together these used 20 vCPU-hours.", "These runs were for 5 cuts of its faces together."]}}